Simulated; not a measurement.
{"formula": "Ag2NiRhO4", "space_group": "P2/m", "property": "plasma frequency and Fermi velocity", "method": {"name": "r²SCAN+U (U = 2.4 eV on Ni)", "program": "The DFT code and BoltzTraP2 26.3.1", "known_error": "In our tests on 28 metals, its plasma frequencies missed the measured ones by 13% in the median and were mostly too high, most of all in the magnets Fe and FeSn, at 1.7 and 2.6 times the measured."}, "notes": ["BoltzTraP2 interpolated the bands from 576 irreducible k-points. The sums over the Fermi surface are at 300 K, without spin–orbit coupling. The plasma frequency is Drude's, unscreened. All electrons are taken to have one mean free path λ, which isn't calculated. Correlations that make electrons heavier are left out.", "These figures depend on the U, and this method can leave a real Mott insulator metallic.", "These are the figures of the magnetic order that is given, and can change much with that order.", "The remaining notes are on the crystal's structure and ground state.", "r²SCAN+U can choose the wrong magnetic order, or give one to a crystal that really has none."], "caution": "The crystal's structure or ground state is in some doubt; see the notes after the results.", "values": {"plasma_frequency_eV": 1.81, "rms_fermi_velocity_1e5_m_per_s": 1.94, "resistivity_times_mean_free_path_1e-16_ohm_m2": 33.7, "lowest_plasma_frequency_eV": 1.4, "highest_plasma_frequency_eV": 2.0, "resistivity_times_mean_free_path_along_best_axis_1e-16_ohm_m2": 27.1, "resistivity_times_mean_free_path_along_worst_axis_1e-16_ohm_m2": 42.4, "spin_polarisation_of_current_percent": 100}, "structure": {"cell": {"a": 5.246, "b": 3.029, "c": 6.435, "beta": 106.02}, "sites": [["Ag", "1a", 0, 0, 0], ["Ag", "1e", 0.5, 0.5, 0], ["Ni", "1f", 0, 0.5, 0.5], ["Rh", "1g", 0.5, 0, 0.5], ["O", "2m", 0.1169, 0, 0.3392], ["O", "2n", 0.3977, 0.5, 0.6661]], "relaxed_in": "r²SCAN+U (U = 2.4 eV on Ni)", "starting_structure": "a guess, made by putting other elements into another crystal's structure, and relaxing or resizing it with learned potentials"}, "ground_state": {"method": "r²SCAN+U", "program": "dft", "energy_above_hull_meV_per_atom": 0, "magnetic_order": "ferrimagnetic"}, "notes_on_the_results": {"notes": ["The plasma frequency is 2.00 eV at 5° from the normal to the bc plane, 1.97 along b and 1.40 at 5° from c, with a root mean square of 1.81.", "The resistivity times λ is 27.1 × 10⁻¹⁶ Ω m² at 6° from the normal to the bc plane, 35.3 along b and 42.4 at 6° from c, with a harmonic mean of 33.7.", "The mean plasma frequency is 1.81 eV for the majority spin and 0.01 eV for the minority spin, which add in squares. In these sums the two spins have 0.41 and 0.00 states per eV and atom. With one relaxation time, the current's spin polarisation is 100%, in favour of the majority spin.", "The remaining notes are on the crystal's structure and ground state.", "The crystal comes out as a metal with its U, which suits insulators: a U favours moments, and an order of charges or orbitals that would open a gap can be missed.", "The ground state leaves out spin–orbit coupling, which is strong on Rh, and can change or remove the moments, and with them the order and any gap."]}, "run_times": {"this_property": ["r²SCAN+U single point with band energies, 3 runs (8 atoms, 1,024 k-points, spin-polarised): from 24 s (bands at 215 k-points) to 34 s (bands at 320 k-points) on 16 vCPUs (AMD EPYC), summing to 90 s.", "BoltzTraP2, band interpolation and Boltzmann transport, 2 runs (8 atoms, 6 bands): 4 s (215 irreducible k-points) and 5 s (576 irreducible k-points) on 4 vCPUs (AMD EPYC).", "Together these used 25 vCPU-minutes."]}}